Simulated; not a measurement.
{"formula": "Sr2ZnSi2O7", "space_group": "P-42_1m", "property": "Seebeck coefficient against doping and temperature", "of": {"carriers": "holes"}, "method": {"name": "Boltzmann equation at a constant relaxation time, on r²SCAN's bands with spin–orbit coupling", "program": "The DFT code and BoltzTraP2 26.3.1", "known_error": "In our only tests with gaps over 1 eV in r²SCAN, on three oxides and TiCoSb, whose gaps reach 2.2 eV, it fell short of all 14 measured coefficients, typically by a third. Our checks add no k-points between the lines that a note describes, so a value can occasionally be off by several times what they show, above all where many bands cross near an edge, as in a supercell."}, "notes": ["Each mass is that of one parabolic band with as many holes and the same conductivity or Seebeck coefficient.", "The values without an axis are for grains of all orientations side by side.", "While one sign of carrier conducts, the coefficient depends on how the relaxation time changes with energy, and not on its length. The second set of values has scattering in proportion to the density of states, which in doped crystals missed measurements by more, nearly always falling short, and sometimes had the wrong sign.", "The highest power factor is sought among the dopings of 10¹⁷ to 10²¹ per cm³ that give the coefficient the carriers' own sign, and leave the Fermi level within 0.5 eV of the gap.", "Doping only moves the Fermi level in the static crystal's bands, which is crude at 10²¹ per cm³. Phonon drag and polarons are left out, and whether the crystal can be so doped or so heated isn't calculated.", "The remaining notes are on the crystal's structure and ground state.", "The gap in r²SCAN is typically 20 to 30% too narrow, by our tests."], "values": {"net_doping_per_cm3": [1e+18, 1e+19, 1e+20, 1e+21], "seebeck_coefficient_microvolt_per_K": {"300 K": [620, 423, 230, 74], "600 K": [707, 508, 312, 130], "900 K": [754, 555, 358, 167]}, "seebeck_coefficient_with_scattering_by_density_of_states_microvolt_per_K": {"300 K": [571, 374, 183, 35], "600 K": [652, 454, 258, 77], "900 K": [700, 502, 304, 113]}, "seebeck_coefficient_by_axis_microvolt_per_K": {"a": {"300 K": [626, 428, 236, null], "600 K": [719, 521, 324, null], "900 K": [770, 572, 374, null]}, "c": {"300 K": [614, 417, 224, 66], "600 K": [692, 493, 296, 108], "900 K": [730, 531, 333, 137]}}, "conductivity_over_relaxation_time_1e18_per_ohm_m_s": {"300 K": [0.01, 0.1, 0.99, 8.3], "600 K": [0.0084, 0.084, 0.82, 7.0], "900 K": [0.0066, 0.066, 0.65, 5.7]}, "conductivity_over_relaxation_time_by_axis_1e18_per_ohm_m_s": {"a": {"300 K": [0.0078, 0.078, 0.78, null], "600 K": [0.007, 0.07, 0.69, null], "900 K": [0.0059, 0.059, 0.58, null]}, "c": {"300 K": [0.014, 0.14, 1.4, 11], "600 K": [0.011, 0.11, 1.1, 8.6], "900 K": [0.008, 0.08, 0.78, 6.3]}}, "fermi_level_below_the_valence_band_top_eV": {"300 K": [-0.12, -0.06, 0.0, 0.12], "600 K": [-0.31, -0.19, -0.06, 0.09], "900 K": [-0.51, -0.34, -0.15, 0.05]}, "conductivity_mass_in_electron_masses": {"300 K": [2.8, 2.8, 2.9, 3.4], "600 K": [3.4, 3.4, 3.4, 4.0], "900 K": [4.3, 4.3, 4.3, 5.0]}, "seebeck_mass_in_electron_masses": {"300 K": [2.7, 2.7, 2.7, 2.5], "600 K": [2.6, 2.6, 2.6, 2.5], "900 K": [2.5, 2.5, 2.5, 2.4]}, "highest_power_factor_over_relaxation_time_1e10_W_per_m_K2_s": {"300 K": 6.2, "600 K": 13, "900 K": 16}, "doping_at_that_power_factor_per_cm3": {"300 K": 3e+20, "600 K": 6e+20, "900 K": 8e+20}, "seebeck_coefficient_at_that_power_factor_microvolt_per_K": {"300 K": 149, "600 K": 167, "900 K": 182}, "gap_of_these_bands_eV": 4.59}, "structure": {"cell": {"a": 8.002, "c": 5.169}, "sites": [["Sr", "4e", 0.1655, 0.6655, 0.4931], ["Zn", "2a", 0, 0, 0], ["Si", "4e", 0.3613, 0.8613, 0.0529], ["O", "2c", 0, 0.5, 0.8393], ["O", "4e", 0.3603, 0.8603, 0.7432], ["O", "8f", 0.0799, 0.1903, 0.8012]], "relaxed_in": "r²SCAN", "starting_structure": "a calculated one from the Materials Project"}, "ground_state": {"method": "r²SCAN", "program": "dft", "energy_above_hull_meV_per_atom": 0, "magnetic_order": "none"}, "notes_on_the_results": {"notes": ["The bands have a gap of 4.59 eV, against a gap of 4.59 eV without spin–orbit coupling.", "Within 0.3 eV of their top, the valence bands have maxima at Z (one valley) and at R (2 valleys, 0.19 eV lower). Valleys with a barrier of under 15 meV between them count as one. Where two bands cross, the interpolation can make the crossing look like a valley.", "The sums count the calculated bands' states within 1.2 eV of the band edges, with BoltzTraP2's limit on the Fermi function's argument (fd._FD_XMAX) set to 60. For the second set, our script finds the mean squared velocity at each energy in bins of 0.005 meV, on up to eight randomly shifted k-meshes.", "BoltzTraP2 interpolated the bands from 229 k-points that symmetry leaves distinct, and misses further points near the edges by about 1 meV. The crystal's lattice planes lie up to 8.0 Å apart, so each k-point near a band edge was put on a line of 20 across the zone, at right angles to those planes. As a check, the sums were repeated with lines of half as many, with other random shifts. That changes the given tables of Seebeck coefficients and conductivities by 5% or less, with a coefficient's size taken as at least 86 μV/K and at most 500. Any that it changes by over 5%, or doesn't give, is null, as is an axis's coefficient wherever its conductivity is. So is any mass or power factor that rests on one, or itself changes by over 10%, or whose best doping isn't settled."]}, "run_times": {"this_property": ["r²SCAN+SOC single point with band energies, 3 runs (24 atoms, 24 k-points): from 34 s (bands at 24 k-points) to 6.7 min (bands at 189 k-points) on 16 vCPUs, summing to 8.2 min.", "r²SCAN+SOC single point with band energies (24 atoms, 24 k-points, bands at 5 k-points): 49 s on 4 vCPUs (Intel Xeon 6975P-C).", "BoltzTraP2, band interpolation and Boltzmann transport, 2 runs (24 atoms, 30 bands): 27 s (125 irreducible k-points) and 30 s (229 irreducible k-points) on 4 vCPUs (AMD EPYC).", "BoltzTraP2, band interpolation and search for valleys (24 atoms, 30 bands, 46 irreducible k-points): 2 s on 4 vCPUs (Intel Xeon).", "Together these used 2.3 vCPU-hours."]}}